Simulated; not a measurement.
{"formula": "MgBe2S3", "space_group": "Cc", "property": "point defect", "of": {"defect": "Mg on Be's site", "site": ["Be", "4a", 0.4956, 0.243, 0.9931]}, "method": {"name": "DD-RSH-CAM supercell at one k-point, with the atoms held where r²SCAN left them after a search in PBEsol, and corrected for its size", "program": "VASP 6.6.1, with our DFT code for the band gap and the permittivities, and pydefect 0.10.1 for the correction", "known_error": "This sort of defect wasn't checked systematically, but donors' levels deeper than 0.1 eV were 0.4 eV from measured ones on average, and anion vacancies' 0.2 eV."}, "notes": ["An electron that might trap itself beside it wasn't sought.", "The remaining notes are on the crystal's structure and ground state.", "The gap in r²SCAN is typically 20 to 30% too narrow, by our tests."], "caution": "Some of these results are doubtful; see the notes after them.", "structure": {"cell": {"a": 6.264, "b": 10.977, "c": 6.203, "beta": 108.31}, "sites": [["Mg", "4a", 0, 0.0883, 0], ["Be", "4a", 0.0028, 0.4168, 0.994], ["Be", "4a", 0.4956, 0.243, 0.9931], ["S", "4a", 0.3538, 0.3978, 0.0944], ["S", "4a", 0.3583, 0.2302, 0.627], ["S", "4a", 0.4072, 0.0803, 0.1303]], "relaxed_in": "r²SCAN", "starting_structure": "a calculated one from the Alexandria database"}, "values": {"stable_charges": null, "transition_levels": null}, "ground_state": {"method": "r²SCAN", "program": "our DFT code", "energy_above_hull_meV_per_atom": 66, "magnetic_order": "none"}, "notes_on_the_results": {"notes": ["Charges from +2 to −2 were calculated, in a supercell of 48 atoms whose images lie 9.5 Å apart. There, at one mean-value k-point, away from Γ, VASP relaxed 19 defect structures with PBEsol, and then, with r²SCAN, the best at each charge that the defect held. A relaxation stops, often at its first step in the second functional, once it is predicted to gain under 4 meV more in the first or 8 meV in the second, and that gain is counted. One that runs out of steps may have up to 50 meV left. The size correction (after Kumagai and Oba) uses a static permittivity of 7.2 to 7.5 by axis. Of two sites it is on the one that is lowest at a charge of 0, by 0.17 eV in PBEsol. Its other charges were started only there, and on another site its levels may differ.", "VASP then ran DD-RSH-CAM on five of the defect's structures and on the perfect cell, with the atoms held. Those are the states that were stable in r²SCAN or might become so, and the hybrid hasn't tested any other charge. The valence-band top is the perfect cell's highest level, moved by r²SCAN's step from its k-point to the true top, and the gap of 4.9 eV is DD-RSH-CAM's by our DFT code. DD-RSH-CAM's share of exact exchange falls from 100% at short range to 22% at long range, which is the inverse of the crystal's electronic permittivity, and is half way between at 0.4 Å.", "Its levels in DD-RSH-CAM aren't settled, since at a charge of +1 a carrier has a wide orbital, which in so small a cell gains up to 0.4 eV too much by exchange with itself.", "Counting from the valence-band top, the study from r²SCAN's energies, in HSE06's gap of 4.1 eV, has (+1/0) at 0.07 eV. That puts (+1/0) 4.04 eV below HSE06's conduction-band bottom. That study's energy at a charge of +1 isn't plain r²SCAN's, whose self-interaction tends to spread a carrier. The trapped hole's energy is taken from its orbital, as calculated in the same structure without that carrier.", "These further numbers aren't settled. By DD-RSH-CAM's own states, at +2, +1, 0, −1 and −2, (+1/0) lies 0.09 eV above the valence-band top. The energy of so spread a hole depends on the cell. At its one k-point, the perfect crystal's highest filled level lies 0.09 eV below the valence-band top, and the hole gains up to 0.42 eV by exchange with itself."]}, "run_times": {"this_property": ["Our DFT code, r²SCAN DFPT permittivity and Born charges with their ground state (12 atoms, 60 k-points, further k-points of its own for the field's response): 15 s on 4 vCPUs (AMD EPYC 9R45).", "Our DFT code, RPA@r²SCAN dielectric matrix at one q-point with its ground state (12 atoms, 3 k-points, 845 empty bands, 150 eV screening cutoff): 11 s on 16 vCPUs (AMD EPYC).", "Our DFT code, DD-RSH-CAM single point (12 atoms, 3×3×3 k-mesh): 21 s on 16 vCPUs (Intel Xeon).", "Our DFT code, DD-RSH-CAM's screened stand-in single point with band energies (12 atoms, 3×3×3 k-mesh, bands at 2 k-points): 39 s on 16 vCPUs (AMD EPYC).", "Our DFT code, r²SCAN single point (12 atoms, 60 k-points): 6 s on 4 vCPUs (AMD EPYC).", "Our DFT code, HSE06 single point with band energies (12 atoms, 3×3×3 k-mesh, bands at 2 k-points): 29 s on 16 vCPUs (AMD EPYC).", "Our DFT code, r²SCAN single point with band energies (12 atoms, 108 k-points, bands at 4 k-points): 7 s on 16 vCPUs (Intel Xeon).", "Our DFT code, r²SCAN DFPT Γ-point phonons, permittivity and Born charges with their ground state (12 atoms, 60 k-points, further k-points of its own for the field's response): 31 s on 16 vCPUs (Intel Xeon).", "pydefect, finite-size charge corrections, 27 runs: 2 to 3 s each on 4 vCPUs, summing to 55 s.", "Its runs, timed or not, include those on the perfect crystal, and the semilocal search for the defect's structures."]}}